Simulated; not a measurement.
{"formula": "IrCl6F2", "space_group": "P2_1/c", "property": "Mössbauer parameters", "of": {"nucleus": "193Ir"}, "method": {"name": "r²SCAN+rVV10", "program": "dft", "known_error": "These runs use the DFT code's usual PAW data, as the ground state did."}, "notes": ["The hyperfine field rests on the calculated magnetic order, leaves out its orbital and dipolar parts, which can be as large, and isn't given as a value. It has hardly been tested at this nucleus, and may be several times off.", "Spin–orbit coupling is left out, which can move the gradients at and beside Ir. In our tests it moved some heavy elements' by next to nothing, and Bi's in Bi₂Se₃ by over half.", "The gradients are those of the magnetic state, whose order, uneven filling of the orbitals or slight distortion can give a site a gradient or an asymmetry that the structure's symmetry forbids.", "The gradient at Ir depends on how its open d shell is filled, which spin–orbit coupling, left out here, can change. In our tests on four salts of Fe with nearly degenerate d orbitals, the splittings were mostly 1.6 to 3 times too large.", "The remaining notes are on the crystal's structure and ground state.", "DFT overbinds the Cl₃⁻ ion. In our test of the free ion, Cl⁻ and Cl₂ bind by 1.07 eV in CCSD(T), but by 1.50 in r²SCAN and 1.29 in HSE06. So a crystal that holds it can seem more stable than it is, by about that difference for each ion. In our tests on three salts of Br₃⁻ and I₃⁻, which are measured from the solid halogens, r²SCAN and HSE06 differed by under 0.1 eV, against 0.6 to 0.7 for those of F₃⁻.", "Without a U, the gap in r²SCAN+rVV10 of a compound with moments on an open d shell can be several times too narrow.", "The magnetic orders were compared without spin–orbit coupling, which is strong on Ir, and can change which is lowest.", "r²SCAN+rVV10 can choose the wrong magnetic order, or give one to a crystal that really has none."], "caution": "The crystal's structure or ground state is in some doubt; see the notes after the results.", "structure": {"cell": {"a": 6.623, "b": 6.679, "c": 9.296, "beta": 109.33}, "sites": [["Ir", "2a", 0, 0, 0], ["Cl", "4e", 0.1828, 0.1992, 0.5231], ["Cl", "4e", 0.2972, 0.6833, 0.5032], ["Cl", "4e", 0.4263, 0.1813, 0.7473], ["F", "4e", 0.075, 0.5263, 0.7164]], "relaxed_in": "r²SCAN+rVV10", "starting_structure": "a calculated one from the Alexandria database"}, "values": {"sites": {"Ir": {"isomer_shift_mm_per_s": -0.93, "quadrupole_splitting_mm_per_s": -3.97, "Vzz_1e21_V_per_m2": -24.2, "asymmetry": 0.62, "Vzz_axis": "at 77° to its shortest bond (to F)", "contact_hyperfine_field_T": null}}}, "ground_state": {"method": "r²SCAN+rVV10", "program": "dft", "energy_above_hull_meV_per_atom": 54, "magnetic_order": "antiferromagnetic", "kind_of_order_is_decided_in_this_method": false}, "notes_on_the_results": {"notes": ["The parameters are for atoms at rest. Velocities are for the γ ray of 73 keV. The splitting has the sign of eQVzz, for the ground level's tabulated quadrupole moment Q of +751 mb (Stone, IAEA, INDC(NDS)-0833, 2021).", "At Ir the calculation gives a contact hyperfine field of size 32.2 T.", "By Löwdin's projections in the DFT code, Ir's d orbitals hold 7.14 electrons, and dxy + dx²−y² − (dxz + dyz)/2 − dz² is −0.53, with z along the axis of Vzz. These counts move charge from anions to cations, so they compare only between sites with like neighbours, and to about 0.03 electron. A positive imbalance makes Vzz more positive, but uneven p orbitals, which aren't counted, often outweigh it.", "The isomer shift is against Ir metal, from the density at the nucleus by a straight line that is fitted to the measured shifts of 7 sites. So few sites make the known error itself unsure, and five of them are complex ions, which we calculated in salts of our own choice.", "The remaining notes are on the crystal's structure and ground state.", "The magnetic order is undecided, since the lowest states are too close to rank with confidence.", "The gap depends on the order: in r²SCAN+rVV10 and on the same k-points, another state, with a net moment of 1.0 μB per formula unit, has a gap that is 0.09 eV narrower.", "We don't give the band gap with spin–orbit coupling, which is in doubt."]}, "run_times": {"this_property": ["r²SCAN+rVV10 single point with electric field gradients (36 atoms, 48 k-points, spin-polarised): 36 s on 16 vCPUs (Intel Xeon).", "r²SCAN+rVV10 single point (36 atoms, 48 k-points, spin-polarised): 70 s on 16 vCPUs (Intel Xeon).", "Together these used 28 vCPU-minutes."]}}